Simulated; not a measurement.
{"formula": "La3Ni", "space_group": "Pnma", "property": "plasma frequency and Fermi velocity", "method": {"name": "r²SCAN", "program": "The DFT code and BoltzTraP2 26.3.1", "known_error": "In our tests on 28 metals, its plasma frequencies missed the measured ones by 13% in the median and were mostly too high, most of all in the magnets Fe and FeSn, at 1.7 and 2.6 times the measured."}, "notes": ["BoltzTraP2 interpolated the bands from 3588 irreducible k-points. The sums over the Fermi surface are at 300 K, without spin–orbit coupling. The plasma frequency is Drude's, unscreened. All electrons are taken to have one mean free path λ, which isn't calculated. Correlations that make electrons heavier are left out.", "These are the figures of the magnetic order that is given, and can change much with that order."], "caution": "The crystal's structure or ground state is in some doubt; see the notes after the results.", "structure": {"cell": {"a": 7.104, "b": 10.273, "c": 6.686}, "sites": [["La", "4c", 0.0429, 0.25, 0.1433], ["La", "8d", 0.1615, 0.0695, 0.6754], ["Ni", "4c", 0.379, 0.25, 0.9331]], "relaxed_in": "r²SCAN", "starting_structure": "a calculated one from the Materials Project"}, "values": {"plasma_frequency_eV": 2.13, "rms_fermi_velocity_1e5_m_per_s": 2.26, "resistivity_times_mean_free_path_1e-16_ohm_m2": 26.3, "lowest_plasma_frequency_eV": 2.07, "highest_plasma_frequency_eV": 2.19, "resistivity_times_mean_free_path_along_best_axis_1e-16_ohm_m2": 25.3, "resistivity_times_mean_free_path_along_worst_axis_1e-16_ohm_m2": 27.1, "spin_polarisation_of_current_percent": 3}, "ground_state": {"method": "r²SCAN", "program": "dft", "energy_above_hull_meV_per_atom": 0, "magnetic_order": "ferromagnetic", "kind_of_order_is_decided_in_this_method": false}, "notes_on_the_results": {"notes": ["The plasma frequency is 2.19 eV along c, 2.13 along a and 2.07 along b, with a root mean square of 2.13.", "The resistivity times λ is 25.3 × 10⁻¹⁶ Ω m² along c, 26.4 along a and 27.1 along b, with a harmonic mean of 26.3.", "The mean plasma frequency is 1.53 eV for the majority spin and 1.48 eV for the minority spin, which add in squares. In these sums the two spins have 0.59 and 0.45 states per eV and atom, with root-mean-square velocities of 2.16 and 2.38 × 10⁵ m/s. With one relaxation time, the current's spin polarisation is 3%, in favour of the majority spin.", "The remaining notes are on the crystal's structure and ground state.", "The magnetic order is undecided, since the lowest states are too close to rank with confidence. DFT often gives a metal weak moments that the real one lacks, so this one's may not be real."]}, "run_times": {"this_property": ["r²SCAN single point with band energies, 21 runs (16 atoms, 200 k-points, spin-polarised): from 1.7 min (bands at 36 k-points) to 4.0 min (bands at 449 k-points) on 16 vCPUs (AMD EPYC), summing to 65 min.", "BoltzTraP2, band interpolation and Boltzmann transport, 5 runs (16 atoms, 26 bands): from 2 s (36 irreducible k-points) to 15 s (1,323 irreducible k-points) on 4 vCPUs (AMD EPYC), summing to 28 s.", "BoltzTraP2, band interpolation and Boltzmann transport (16 atoms, 26 bands, 3,588 irreducible k-points): 53 s on 32 vCPUs (AMD EPYC).", "Together these used 18 vCPU-hours."]}}